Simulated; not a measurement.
{"material": "amorphous MgSnO₃ on Ge", "family": "amorphous insulators on silicon, germanium and other cubic channels", "design": {"channel": "Ge", "host": "Sn", "guest": "Mg", "share": 0.5, "nitrogen": 0}, "what": "one cell of amorphous MgSnO₃", "formula": "Mg24Sn24O72", "method": "Quenched from the melt with the learned potential PET-MAD, which also gave the vibrations, and relaxed with its cell in r²SCAN (our DFT code). The gap with vibrations is from one snapshot, so its difference from the gap at rest is noisy. A gap is at Γ. It passes over one filled level for every 20 anions, and up to as many empty ones that are spread over fewer than ten atoms. The optical permittivity is from r²SCAN in VASP.", "check_against_measurements": {"summary": "This method failed its check, against internal photoemission from one group on 12 channels and photoemission from seven groups on silicon. Between channels, a change in the insulator's conduction edge over the channel's valence edge was 0.68 eV off (root mean square), where 0.5 was allowed and predicting no change gives 0.70. A change of insulator was 0.69 eV off for electrons, against 0.64, and 0.87 for holes, against 0.92. Without silica, both were about twice as far off as predicting no change. Against internal photoemission, the conduction edges of insulators other than silica lay 0.5 eV too low on silicon, on average, and 0.5 eV too high on germanium. Barriers for holes were 0.7 eV too high on average, and Al₂O₃'s and HfO₂'s on silicon 0.9 to 2.3 eV too high. Nine of the alloy channels weren't compared, SiGe among them. The channel's gap, which the barrier for electrons subtracts, is unchecked, as are the density, the permittivity and the bonds.", "properties": {}}, "caveats": ["By our own rule, a cell is partly crystallised if its cations' strongest Bragg peak is over half a perfect crystal's. Glassy ones have 0.15 to 0.4 of it, and some lie between.", "The hybrid's gaps of these glasses can miss those of real films by about 2 eV either way. Silica's is 9.9 eV against a measured 8.9 (Afanas'ev and Stesmans, 2000)."], "quench_ps": 13.8, "partly_crystallised": false, "density_g_cm3": 5.091, "optical_permittivity_zz": 3.605, "gap_ev": {"r2scan": 2.083, "hse06": 3.124, "dielectric_dependent_pbe0": 4.123, "dielectric_dependent_pbe0_with_vibrations": 3.869}, "cations": {"Mg": {"anions_around": 5.0, "median_bond_angstrom": 2.054}, "Sn": {"anions_around": 5.583, "median_bond_angstrom": 2.057}}, "largest_force_left_ev_angstrom": 0.016, "structure_from_learned_potential": {"lattice_angstrom": [[11.465, 0.0, 0.0], [0.0, 11.465, 0.0], [0.0, 0.0, 11.465]], "sites_fractional": [["O", 0.2583, 0.8589, 0.8021], ["O", 0.2127, 0.1644, 0.2193], ["O", 0.7355, 0.918, 0.9281], ["O", 0.4824, 0.9977, 0.8845], ["O", 0.641, 0.5093, 0.8097], ["O", 0.8419, 0.7025, 0.8992], ["O", 0.2552, 0.3728, 0.1486], ["Sn", 0.8144, 0.7445, 0.5576], ["Sn", 0.2921, 0.6969, 0.7008], ["O", 0.5579, 0.3886, 0.0685], ["O", 0.6799, 0.7385, 0.6577], ["O", 0.7656, 0.0916, 0.393], ["O", 0.6385, 0.986, 0.6641], ["O", 0.9016, 0.8404, 0.6968], ["Mg", 0.3675, 0.5983, 0.3998], ["O", 0.537, 0.5227, 0.3283], ["Sn", 0.7848, 0.5361, 0.9042], ["Mg", 0.6, 0.0093, 0.0075], ["Sn", 0.8678, 0.4095, 0.1465], ["Sn", 0.9611, 0.4467, 0.6374], ["O", 0.9193, 0.4927, 0.2945], ["Sn", 0.9317, 0.7893, 0.2824], ["Sn", 0.2954, 0.3859, 0.8235], ["Mg", 0.0072, 0.3649, 0.9057], ["Sn", 0.0371, 0.0635, 0.9408], ["Sn", 0.6028, 0.339, 0.6762], ["Mg", 0.7874, 0.4658, 0.4042], ["O", 0.0339, 0.4423, 0.0919], ["O", 0.6466, 0.8472, 0.4333], ["Mg", 0.1396, 0.0091, 0.2251], ["Mg", 0.9473, 0.1658, 0.7016], ["Mg", 0.2683, 0.1629, 0.051], ["O", 0.41, 0.9308, 0.5691], ["O", 0.5632, 0.9155, 0.155], ["Sn", 0.8566, 0.0895, 0.2269], ["Sn", 0.5999, 0.6833, 0.3821], ["Mg", 0.5565, 0.838, 0.5833], ["O", 0.1187, 0.3465, 0.3402], ["O", 0.8836, 0.366, 0.5042], ["O", 0.1464, 0.4576, 0.8867], ["Sn", 0.8744, 0.8408, 0.0082], ["O", 0.0643, 0.2236, 0.9962], ["Mg", 0.093, 0.8914, 0.7343], ["O", 0.2683, 0.9145, 0.3096], ["O", 0.7345, 0.2401, 0.7201], ["Mg", 0.0946, 0.2878, 0.158], ["O", 0.336, 0.5283, 0.6973], ["O", 0.9227, 0.514, 0.8016], ["O", 0.6447, 0.6959, 0.2159], ["Sn", 0.2063, 0.1536, 0.6316], ["Mg", 0.2753, 0.8778, 0.4767], ["O", 0.1926, 0.6803, 0.0613], ["Mg", 0.7603, 0.2215, 0.892], ["Mg", 0.7073, 0.1245, 0.5615], ["O", 0.8923, 0.724, 0.1312], ["O", 0.4285, 0.1138, 0.0996], ["O", 0.9251, 0.0136, 0.0775], ["O", 0.0035, 0.0634, 0.333], ["Sn", 0.5515, 0.2287, 0.1343], ["O", 0.9988, 0.3154, 0.7386], ["O", 0.9278, 0.6237, 0.6081], ["Mg", 0.2107, 0.8497, 0.9752], ["Sn", 0.6481, 0.9775, 0.3124], ["O", 0.6124, 0.1802, 0.9647], ["O", 0.7671, 0.5403, 0.0769], ["O", 0.0802, 0.8477, 0.2114], ["O", 0.0225, 0.879, 0.9077], ["Mg", 0.0867, 0.6833, 0.5466], ["Mg", 0.5141, 0.4763, 0.9274], ["O", 0.4128, 0.7208, 0.2778], ["O", 0.6837, 0.1117, 0.1755], ["O", 0.2242, 0.5932, 0.2879], ["O", 0.0969, 0.0708, 0.7593], ["O", 0.5361, 0.6171, 0.0362], ["Sn", 0.237, 0.7596, 0.2191], ["O", 0.3473, 0.4226, 0.431], ["O", 0.1024, 0.5018, 0.5312], ["Mg", 0.401, 0.9892, 0.2162], ["O", 0.3527, 0.5024, 0.9433], ["Sn", 0.079, 0.518, 0.3483], ["O", 0.1258, 0.9266, 0.5596], ["O", 0.8364, 0.3592, 0.9669], ["Sn", 0.2932, 0.2884, 0.319], ["O", 0.5624, 0.2285, 0.5402], ["O", 0.0288, 0.6834, 0.384], ["O", 0.362, 0.107, 0.701], ["Sn", 0.4977, 0.7575, 0.1257], ["O", 0.3095, 0.2391, 0.9111], ["Sn", 0.9822, 0.0039, 0.4976], ["O", 0.1787, 0.0108, 0.0353], ["O", 0.8751, 0.0922, 0.8457], ["Mg", 0.9598, 0.6848, 0.778], ["O", 0.2314, 0.3178, 0.6752], ["Sn", 0.6161, 0.5186, 0.1694], ["O", 0.7631, 0.6355, 0.4273], ["O", 0.8039, 0.9156, 0.2406], ["O", 0.2904, 0.1747, 0.4705], ["O", 0.4794, 0.3386, 0.797], ["O", 0.4942, 0.0358, 0.3556], ["O", 0.0477, 0.1663, 0.5445], ["O", 0.4918, 0.6738, 0.5131], ["Mg", 0.4582, 0.1714, 0.8688], ["Mg", 0.5669, 0.6087, 0.6626], ["Sn", 0.7813, 0.957, 0.759], ["Mg", 0.5213, 0.3744, 0.425], ["O", 0.3458, 0.8448, 0.0929], ["Mg", 0.2577, 0.4408, 0.5696], ["O", 0.1171, 0.7092, 0.7167], ["O", 0.4699, 0.2797, 0.2858], ["Sn", 0.4067, 0.9399, 0.7478], ["O", 0.7199, 0.3966, 0.2532], ["O", 0.6098, 0.4644, 0.5604], ["O", 0.9256, 0.2525, 0.2225], ["Sn", 0.2065, 0.5068, 0.0455], ["Mg", 0.4426, 0.1004, 0.5085], ["O", 0.9008, 0.8539, 0.4495], ["O", 0.4545, 0.7584, 0.7299], ["Mg", 0.9865, 0.2579, 0.4051], ["O", 0.8582, 0.0511, 0.6122], ["O", 0.259, 0.7084, 0.5243]]}, "structure_after_r2scan": {"lattice_angstrom": [[11.53, -0.064, -0.15], [-0.064, 11.483, 0.069], [-0.15, 0.069, 11.296]], "sites_fractional": [["O", 0.2561, 0.859, 0.7995], ["O", 0.2195, 0.1635, 0.2192], ["O", 0.7337, 0.9197, 0.9295], ["O", 0.486, 0.0017, 0.8858], ["O", 0.6459, 0.5057, 0.8121], ["O", 0.8371, 0.7038, 0.897], ["O", 0.2577, 0.3736, 0.1487], ["Sn", 0.8119, 0.7546, 0.5582], ["Sn", 0.2824, 0.6951, 0.7003], ["O", 0.5249, 0.3977, 0.0695], ["O", 0.6786, 0.7503, 0.6605], ["O", 0.7987, 0.0867, 0.3961], ["O", 0.6349, 0.994, 0.6612], ["O", 0.8984, 0.8457, 0.7007], ["Mg", 0.3504, 0.6095, 0.4172], ["O", 0.5982, 0.5018, 0.3373], ["Sn", 0.7886, 0.5376, 0.9103], ["Mg", 0.5988, 0.0182, 0.0185], ["Sn", 0.8623, 0.3898, 0.1504], ["Sn", 0.9499, 0.4518, 0.6419], ["O", 0.8966, 0.4481, 0.319], ["Sn", 0.947, 0.803, 0.2798], ["Sn", 0.2876, 0.3842, 0.8138], ["Mg", 0.003, 0.3601, 0.9015], ["Sn", 0.0411, 0.0657, 0.9391], ["Sn", 0.6073, 0.3485, 0.6838], ["Mg", 0.76, 0.4733, 0.4296], ["O", 0.0344, 0.4557, 0.1337], ["O", 0.6573, 0.8445, 0.4347], ["Mg", 0.1544, 0.0032, 0.2193], ["Mg", 0.9488, 0.1683, 0.7007], ["Mg", 0.2827, 0.1621, 0.0548], ["O", 0.4092, 0.9306, 0.5698], ["O", 0.5622, 0.9124, 0.1647], ["Sn", 0.8678, 0.0806, 0.2189], ["Sn", 0.6012, 0.6796, 0.3786], ["Mg", 0.5571, 0.8471, 0.5773], ["O", 0.1226, 0.3487, 0.3449], ["O", 0.8485, 0.3632, 0.5293], ["O", 0.1437, 0.446, 0.8968], ["Sn", 0.8767, 0.8413, 0.0032], ["O", 0.0572, 0.2258, 0.0011], ["Mg", 0.0888, 0.8965, 0.7289], ["O", 0.287, 0.9089, 0.3071], ["O", 0.7303, 0.2407, 0.7278], ["Mg", 0.0994, 0.2834, 0.1629], ["O", 0.3045, 0.5239, 0.6836], ["O", 0.9265, 0.516, 0.8122], ["O", 0.6443, 0.6909, 0.2111], ["Sn", 0.1998, 0.1399, 0.6196], ["Mg", 0.269, 0.8873, 0.478], ["O", 0.1954, 0.6749, 0.0557], ["Mg", 0.7638, 0.2181, 0.8967], ["Mg", 0.7084, 0.1389, 0.5699], ["O", 0.8987, 0.7292, 0.1311], ["O", 0.4437, 0.117, 0.1076], ["O", 0.9315, 0.0068, 0.0726], ["O", 0.0117, 0.0217, 0.3146], ["Sn", 0.5654, 0.2401, 0.1423], ["O", 0.9952, 0.3183, 0.7381], ["O", 0.9179, 0.6266, 0.6136], ["Mg", 0.2062, 0.8491, 0.9726], ["Sn", 0.6614, 0.9764, 0.315], ["O", 0.6156, 0.1905, 0.9697], ["O", 0.7742, 0.5347, 0.0864], ["O", 0.0984, 0.8393, 0.2026], ["O", 0.0263, 0.8768, 0.9069], ["Mg", 0.0741, 0.6689, 0.5351], ["Mg", 0.5086, 0.4799, 0.9188], ["O", 0.4212, 0.6953, 0.2678], ["O", 0.6922, 0.1012, 0.1771], ["O", 0.2181, 0.5964, 0.2932], ["O", 0.0927, 0.0744, 0.7609], ["O", 0.5451, 0.6221, 0.0214], ["Sn", 0.2497, 0.7537, 0.2141], ["O", 0.3501, 0.4301, 0.4318], ["O", 0.0797, 0.4926, 0.5255], ["Mg", 0.4172, 0.9964, 0.2301], ["O", 0.349, 0.5148, 0.9237], ["Sn", 0.0636, 0.5137, 0.3102], ["O", 0.1336, 0.9674, 0.5591], ["O", 0.8417, 0.358, 0.97], ["Sn", 0.2964, 0.2909, 0.3204], ["O", 0.5644, 0.2385, 0.5446], ["O", 0.0106, 0.6665, 0.3687], ["O", 0.3575, 0.1032, 0.7006], ["Sn", 0.5023, 0.7562, 0.1171], ["O", 0.3133, 0.2439, 0.9133], ["Sn", 0.9664, 0.0203, 0.4853], ["O", 0.1855, 0.0137, 0.0322], ["O", 0.8763, 0.094, 0.8483], ["Mg", 0.9584, 0.6895, 0.7793], ["O", 0.223, 0.305, 0.6686], ["Sn", 0.6178, 0.5144, 0.1603], ["O", 0.7631, 0.6423, 0.433], ["O", 0.8074, 0.9099, 0.2418], ["O", 0.2948, 0.1748, 0.4676], ["O", 0.4742, 0.3461, 0.7909], ["O", 0.517, 0.0405, 0.3711], ["O", 0.0338, 0.1789, 0.5314], ["O", 0.4911, 0.6772, 0.5071], ["Mg", 0.4589, 0.1768, 0.8658], ["Mg", 0.5686, 0.6197, 0.6645], ["Sn", 0.7781, 0.9601, 0.7589], ["Mg", 0.5165, 0.3769, 0.4326], ["O", 0.3505, 0.8372, 0.0844], ["Mg", 0.2329, 0.4256, 0.5532], ["O", 0.1095, 0.7158, 0.7074], ["O", 0.4699, 0.2819, 0.2915], ["Sn", 0.4057, 0.9376, 0.7503], ["O", 0.7022, 0.346, 0.2067], ["O", 0.6103, 0.475, 0.5674], ["O", 0.9356, 0.2408, 0.224], ["Sn", 0.2207, 0.5066, 0.0425], ["Mg", 0.4472, 0.1052, 0.5188], ["O", 0.9264, 0.8484, 0.4591], ["O", 0.4472, 0.7509, 0.7309], ["Mg", 0.9656, 0.297, 0.4126], ["O", 0.8546, 0.0538, 0.6165], ["O", 0.2476, 0.7174, 0.5203]]}, "run_times": ["r²SCAN and HSE06 on the channel's crystal in our DFT code (8 atoms): 44 s on 16 vCPUs (Intel Xeon).", "melt, quench and vibrations of the glass with PET-MAD, 6 runs (120 atoms): 2,056 to 3,907 s each on 4 vCPUs (AMD EPYC).", "r²SCAN relaxation of the glass in our DFT code, 6 runs (120 atoms): 142 to 683 s each on 16 vCPUs (AMD EPYC, Intel Xeon).", "levels of the glass in our DFT code, once with HSE06 and twice with dielectric-dependent PBE0, 6 runs (120 atoms): 348 to 706 s each on 16 vCPUs (AMD EPYC, Intel Xeon).", "melt and quench of the insulator on the channel with PET-MAD, 10 runs (249 atoms): 599 to 1,864 s each on 16 vCPUs (AMD EPYC, Intel Xeon).", "r²SCAN relaxation of the stack in our DFT code, 10 runs (249 atoms): 312 to 778 s each on 16 vCPUs (AMD EPYC, Intel Xeon)."]}